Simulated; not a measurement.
{"step": "a step that breaks F259–H260 and forms Si158–F259 and O197–H260, which the search gave in place of Si–O + HF → Si–F + H–O", "site": "one of the stack's own Si–O bonds", "place": "0.7 Å into the amorphous SiO₂ from interface 1, Si(001) under SiO₂", "stack": "SiO₂ on Si(001)", "model": "The clean cell has 258 atoms and is 12.2 × 12.2 Å in the plane. It repeats 18 Å of Si and 12 Å of amorphous SiO₂, with no vacuum. In the plane the Si has r²SCAN's lattice constant (a = 5.444 Å). The film is one small, fully bonded network of about 2.3 g/cm³, which stands in for the glass. The channel's atoms with one, two and three bonds to O number 2, 6 and 2 at interface 1, and 4, 5 and 2 at interface 2. The cell is one of 48 networks that were annealed by switching bonds under a model of springs, with six H atoms on chosen sorts of site. The learned potential PET-MAD relaxed the lowest, and r²SCAN chose among eight for a low energy, a clean gap, a small field in the channel and a usual density. The cell was aged until 47 anneals and pushes with PET-MAD proposed nothing that r²SCAN put 0.01 eV lower. r²SCAN then relaxed its atoms and its period. A real interface has many local structures, and this is only one.", "method": "Plane-wave PAW DFT in our DFT code, with waves that fade out about a cutoff of 510 eV and end at 561, the one k-point (¼, ¼, ¼) and 0.01 eV of Gaussian smearing. A model of springs sketched routes for this step, with its possible partners and the sides from which they meet. PET-MAD and another learned potential followed those, and proposed 4 routes. The meta-GGA r²SCAN took a single point at each one's top, and relaxed the ends of each, with all atoms free in a fixed lattice. It ran a climbing-image nudged elastic band of five inner images on 1 of them. The screened hybrid HSE06 then relaxed that route's ends and band again. The values in the double range-separated hybrid HISS are single points on HSE06's structures. The values in r²SCAN+rVV10 and the GGA RPBE are single points on r²SCAN's structures. The periodic images of each stage's fitted dipole are removed by this study's own model of layered dielectrics. Every functional's start, top and end were solved with a search for lower electronic states. This is one step at one site of one model, and another mechanism can be lower. The energies have no vibrations, tunnelling or temperature.", "known_errors": "Against 10 measured activation energies of H₂'s reaction with dangling bonds and of the H's loss, with zero-point terms, HSE06 was 0.35 eV off on average (16% of their size). That missed our marks, but beat predicting no change between like cases. The others' mean misses were: HISS 0.36 eV (17%), r²SCAN 0.39 eV (18%). At the Si and Ge of a channel, its barriers counted from H₂ in the gas were on average 0.33 eV too low (21%), and its energies to free an H atom 0.48 eV too high (18%). Some of the measured barriers count from H₂ dissolved in the oxide, which could move that first error by 0.1 eV (6%) either way. Those are all in Si, SiGe, SiC or SiO₂, and no other material's, passivant's or step's energy was checked. In 162 cases drawn at random, a wider search from another seed found a top over 0.1 eV lower in r²SCAN for 11, by up to 1.05 eV (65% of its barrier). In 124 cases, VASP's r²SCAN barrier on the same structures differed by 0.01 eV on average (0.9%).", "notes": ["The path was begun for the named step, so a more direct one between these ends can be much lower.", "In HSE06 and r²SCAN the step between the relaxed ends differs from its name, as Si158–O197 is bonded at both ends.", "In r²SCAN another route's start, with the reactants placed otherwise, lies 0.38 eV under this one's, so the barrier from there is that much higher."], "conventions": "The reaction energy is the end's less the start's. Each is this route's own local minimum, with the reactants or the products side by side, and their lowest form can lie well under it. Atoms keep their numbers in the clean stack, but for added ones and the site's own H, which follow those, and z runs across the layers. Each near atom is given in one periodic image, so a bond may cross the cell's edge. An IAO charge is an atom's charge in our DFT code's intrinsic atomic orbitals.", "bonds_in_HSE06": {"broken": ["F259–H260"], "formed": ["Si158–F259", "O197–H260"]}, "barrier_eV": {"HSE06": 0.93, "HISS": 1.0, "r²SCAN": 0.94, "r²SCAN+rVV10": 0.94, "RPBE": 0.86}, "reverse_barrier_eV": {"HSE06": 0.4, "HISS": 0.41, "r²SCAN": 0.39, "r²SCAN+rVV10": 0.4, "RPBE": 0.45}, "reaction_energy_eV": {"HSE06": 0.53, "HISS": 0.59, "r²SCAN": 0.55, "r²SCAN+rVV10": 0.55, "RPBE": 0.41}, "eV over the neutral site alone and HF in the gas": {"start": {"HSE06": 0.18, "HISS": 0.12, "r²SCAN": -0.05, "r²SCAN+rVV10": -0.21, "RPBE": 0.59}, "top": {"HSE06": 1.11, "HISS": 1.12, "r²SCAN": 0.89, "r²SCAN+rVV10": 0.73, "RPBE": 1.45}, "end": {"HSE06": 0.7, "HISS": 0.7, "r²SCAN": 0.5, "r²SCAN+rVV10": 0.34, "RPBE": 1.0}}, "agreement_of_the_functionals": {"spread_of_the_barrier": "0.14 eV, or 15% of HSE06's barrier", "all_give_the_reaction_energy_one_sign": true}, "paths": {"HSE06": {"distance_along_it_angstrom": [0.0, 0.66, 1.41, 2.15, 2.86, 3.54, 4.37], "uncorrected_energy_eV": [0.0, 0.08, 0.16, 0.29, 0.93, 0.55, 0.53], "lengths_angstrom": {"Si158–O197": [1.61, 1.61, 1.62, 1.63, 1.71, 1.78, 1.84], "Si158–F259": [2.88, 2.73, 2.76, 2.53, 1.93, 1.68, 1.65], "O197–H260": [3.03, 2.55, 1.88, 1.59, 1.12, 0.97, 0.97], "F259–H260": [0.94, 0.93, 0.93, 0.95, 1.24, 1.94, 2.07]}}, "r²SCAN": {"distance_along_it_angstrom": [0.0, 0.45, 1.37, 2.21, 2.93, 3.74, 4.52], "uncorrected_energy_eV": [0.0, 0.03, 0.15, 0.3, 0.94, 0.55, 0.55], "lengths_angstrom": {"Si158–O197": [1.61, 1.61, 1.62, 1.64, 1.71, 1.79, 1.85], "Si158–F259": [2.89, 2.75, 2.8, 2.54, 1.94, 1.67, 1.65], "O197–H260": [3.03, 2.82, 1.97, 1.6, 1.12, 0.97, 0.97], "F259–H260": [0.95, 0.94, 0.93, 0.95, 1.25, 2.02, 2.09]}}}, "hydrogen's_vibrations_in_r²SCAN": {"moving_atoms_with_all_others_held": ["H260"], "harmonic_modes_per_cm": {"start": [620, 751, 3412], "top": ["227i", 1012, 2018], "end": [641, 1088, 3597]}, "zero_point_energy_to_add_eV": {"barrier": {"H": -0.109, "D": -0.077}, "reverse_barrier": {"H": -0.142, "D": -0.101}, "reaction_energy": {"H": 0.034, "D": 0.024}}}, "rates": {"about": "Estimates as (kT/h) exp(−barrier/kT), with any zero-point term above, and with no entropy or tunnelling. They are for atoms that already lie as at that end, so the supply of a reactant isn't in them. A barrier under 0.15 eV has none, nor has a path with no top between its ends, or an end that is held or that lies over a dip. The isotope ratio is from the harmonic partition functions of the modes above. An error of 0.1 eV is a factor of 18 at 125 °C, and of 6 at 400 °C.", "forward at 125 °C": {"log10_per_second": {"HSE06": 2.5, "HISS": 1.6, "r²SCAN": 2.4, "r²SCAN+rVV10": 2.4, "RPBE": 3.4}, "spread_in_decades": 1.8, "rate_over_that_with_D_for_every_moving_H": 2.9}, "forward at 400 °C": {"log10_per_second": {"HSE06": 7.0, "HISS": 6.5, "r²SCAN": 6.9, "r²SCAN+rVV10": 6.9, "RPBE": 7.5}, "spread_in_decades": 1.0, "rate_over_that_with_D_for_every_moving_H": 2.1}, "reverse at 125 °C": {"log10_per_second": {"HSE06": 9.7, "HISS": 9.5, "r²SCAN": 9.8, "r²SCAN+rVV10": 9.7, "RPBE": 9.0}, "spread_in_decades": 0.8, "rate_over_that_with_D_for_every_moving_H": 3.7}, "reverse at 400 °C": {"log10_per_second": {"HSE06": 11.2, "HISS": 11.1, "r²SCAN": 11.3, "r²SCAN+rVV10": 11.2, "RPBE": 10.8}, "spread_in_decades": 0.5, "rate_over_that_with_D_for_every_moving_H": 2.4}}, "electrons_in_HSE06": {"gap of Si, eV": 1.13, "start": {"iao_charges": {"F259": -0.5, "H260": 0.46, "Si158": 1.83, "O197": -0.9}}, "top": {"iao_charges": {"F259": -0.55, "H260": 0.44, "Si158": 1.82, "O197": -0.8}}, "end": {"iao_charges": {"F259": -0.58, "H260": 0.44, "Si158": 1.82, "O197": -0.73}}}, "ends_in_HSE06": {"start": [{"atom": "F259", "bonds_angstrom": {"H260": 0.941}}, {"atom": "H260", "bonds_angstrom": {"F259": 0.941}}, {"atom": "Si158", "bonds_angstrom": {"O225": 1.591, "O197": 1.607, "O238": 1.607, "O189": 1.622}, "bond_angles_degrees": [102.9, 105.8, 109.9, 111.8, 112.4, 113.3]}, {"atom": "O197", "bonds_angstrom": {"Si158": 1.607, "Si130": 1.63}, "bond_angles_degrees": [130.5]}], "end": [{"atom": "F259", "bonds_angstrom": {"Si158": 1.647}}, {"atom": "H260", "bonds_angstrom": {"O197": 0.967}}, {"atom": "Si158", "bonds_angstrom": {"O225": 1.618, "F259": 1.647, "O238": 1.648, "O189": 1.701, "O197": 1.84}}, {"atom": "O197", "bonds_angstrom": {"H260": 0.967, "Si130": 1.725, "Si158": 1.84}, "bond_angles_degrees": [107.9, 109.1, 123.5]}]}, "near_atoms_in_HSE06_angstrom": {"start": {"H260": [-1.61, -0.36, 1.24], "O197": [0.69, -0.22, -0.73], "F259": [-1.04, -1.03, 1.56], "Si158": [1.1, -1.7, -0.25], "Si130": [0.68, 0.44, -2.22], "O181": [0.18, 1.94, -1.85], "O225": [1.88, -1.67, 1.14], "O238": [-0.14, -2.71, -0.27], "O195": [-2.7, -0.37, -1.18], "O255": [-2.67, 0.86, 1.08], "O189": [2.1, -2.2, -1.43], "O243": [0.95, -0.12, 3.08], "Si165": [2.18, -1.0, 2.57], "Si172": [-3.52, 0.71, -0.31], "O230": [-1.32, 1.11, 3.41], "Si159": [-2.42, 1.75, 2.45], "Si120": [-0.85, -0.59, -3.68], "Si153": [-0.9, -3.94, 0.46], "O203": [-2.16, -3.46, 1.32], "Si152": [-0.13, 0.33, 4.16], "Si128": [-0.27, 3.43, -2.37], "Si111": [2.67, 0.55, -3.53], "Si121": [2.32, -3.65, -2.14], "O183": [4.72, 0.42, -0.95], "O222": [0.19, -4.65, 1.37], "Si156": [-3.25, -3.08, 2.42], "O245": [-2.76, -2.19, 3.68], "O196": [2.68, -4.66, -0.91]}, "top, those over 0.1 Å from the start": {"H260": [0.0, 0.0, 0.0], "O197": [0.78, -0.12, -0.8], "F259": [-0.34, -0.78, 0.9], "Si158": [1.02, -1.68, -0.13], "Si130": [0.71, 0.48, -2.37], "O225": [2.02, -1.7, 1.13], "O238": [-0.05, -2.87, -0.32], "O189": [2.01, -2.1, -1.4], "O243": [0.97, -0.3, 3.15], "Si165": [2.25, -1.08, 2.6], "O230": [-1.25, 0.99, 3.33], "O203": [-2.11, -3.31, 1.3], "Si121": [2.27, -3.56, -2.08], "O222": [0.09, -4.74, 1.41]}, "end, those over 0.1 Å from the start": {"H260": [0.64, 0.67, -0.18], "O197": [1.12, 0.05, -0.74], "F259": [-0.37, -0.94, 0.66], "Si158": [0.91, -1.66, -0.1], "Si130": [0.83, 0.49, -2.39], "O225": [1.99, -1.74, 1.1], "O238": [0.04, -3.05, -0.32], "O189": [1.83, -2.01, -1.48], "O243": [0.91, -0.31, 3.05], "Si165": [2.21, -1.1, 2.56], "O230": [-1.3, 0.97, 3.37], "Si153": [-0.94, -4.04, 0.46], "O203": [-2.13, -3.3, 1.25], "Si111": [2.77, 0.62, -3.64], "Si121": [2.2, -3.49, -2.06], "O222": [-0.03, -4.83, 1.49], "O196": [2.7, -4.47, -0.84]}}, "run_times": ["r²SCAN relaxation in our DFT code (258 atoms): 66 s on 16 vCPUs (AMD EPYC).", "r²SCAN single point with a search for lower states in our DFT code, 4 runs (258 to 260 atoms): 119 to 606 s each on 16 vCPUs (AMD EPYC, Intel Xeon).", "sketches of the reaction's routes from a model of springs: 5 s on 2 vCPUs (AMD EPYC).", "searches for saddles and their ends with a learned potential, and not DFT (260 atoms): 24 s on one shared H100.", "r²SCAN single point in our DFT code, 4 runs (260 atoms): 34 to 124 s each on 16 vCPUs (AMD EPYC, Intel Xeon).", "r²SCAN relaxation of a reaction's end in our DFT code, 8 runs (260 atoms): 97 to 504 s each on 16 vCPUs (AMD EPYC, AMD EPYC 9755, Intel Xeon).", "search of the reaction's routes with the learned potential PET-MAD (260 atoms): 1,535 s on 16 vCPUs (AMD EPYC).", "r²SCAN elastic band in our DFT code (260 atoms): 2,115 s on 16 vCPUs (Intel Xeon).", "HSE06 relaxation in our DFT code (258 atoms): 20 s on one H100.", "HSE06 single point with a search for lower states in our DFT code (258 atoms): 34 s on one H200.", "HSE06 relaxation of a reaction's end in our DFT code, 2 runs (260 atoms): 244 to 273 s each on 16 vCPUs (AMD EPYC).", "HSE06 elastic band in our DFT code (260 atoms): 4,379 s on 32 vCPUs (Intel Xeon).", "HSE06 single point with a search for lower states in our DFT code, 3 runs (260 atoms): 515 to 951 s each on 32 vCPUs (AMD EPYC, AMD EPYC 9755, Intel Xeon).", "HISS single point with a search for lower states in our DFT code, 3 runs (260 atoms): 536 to 681 s each on 32 vCPUs (AMD EPYC).", "HISS single point with a search for lower states in our DFT code (258 atoms): 60 s on one H200.", "RPBE single point with a search for lower states in our DFT code, 4 runs (258 to 260 atoms): 65 to 284 s each on 16 vCPUs (AMD EPYC, Intel Xeon).", "r²SCAN+rVV10 single point with a search for lower states in our DFT code, 4 runs (258 to 260 atoms): 100 to 223 s each on 16 vCPUs (AMD EPYC, Intel Xeon).", "r²SCAN displacements of hydrogen in our DFT code, 3 runs (260 atoms): 397 to 503 s each on 16 vCPUs (Intel Xeon)."]}